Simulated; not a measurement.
{"formula": "Na3MnV3S8", "space_group": "R-3m", "property": "relaxed structure and formation energy", "method": {"name": "r²SCAN", "program": "dft", "known_error": "On compounds other than oxides and halides in our tests, it missed measured formation enthalpies by 0.06 eV per atom and volumes by 1.6% on average. Its competing phases and elements may have used any of our builds. Put on one zero, their energies agreed within 0.13 meV per atom in nine of ten, but about one magnetic run in fifty ended in another state."}, "notes": ["A learned potential took the relaxation's first steps, and DFT finished it. No distortion of lower symmetry was looked for, except any that an order of spins or orbitals brings, so the crystal may be unstable against one.", "The hull is built from a list of measured and predicted phases of these elements, in the same method. Most of those were relaxed by a learned potential and then loosely by DFT, which in a few left the potential's cell as it was.", "In our tests the cohesive energies of 22 transition metals missed by 0.4 eV per atom on average, and a compound carries its elements' errors in proportion.", "A label such as S1 counts that element's sites, in the structure's order.", "Our list of phases has no other structure of this formula, so none was compared.", "r²SCAN can choose the wrong magnetic order, or give one to a crystal that really has none."], "caution": "Some of these results are doubtful; see the notes after them.", "values": {"formation_energy_eV_per_atom": -1.233, "energy_above_hull_meV_per_atom": 0, "cohesive_energy_eV_per_atom": 4.17, "band_gap_eV": 0.14, "gap_is_direct": false, "least_direct_gap_eV": 0.16, "density_g_per_cm3": 3.11, "volume_Å3_per_atom": 18.97, "magnetic_order": "ferromagnetic", "kind_of_order_is_decided_in_this_method": true, "net_moment_μB_per_formula_unit": 9.0, "dimensions_of_bonding": 3, "is_polar": false, "nearest_neighbours_Å": {"Mn–S": 2.39, "V–S": 2.44, "Na–S": 2.83}, "neighbours": {"Na": "6 S at 2.83 Å [NaS₆ octahedron, angles 75 to 105°]", "Mn": "6 S at 2.39 Å [MnS₆ octahedron]", "V": "6 S at 2.44 Å [VS₆ octahedron, angles 86 to 94°]", "S1": "3 V at 2.44 Å and 3 Na at 2.83 Å", "S2": "1 Mn at 2.39 Å, 2 V at 2.44 Å and 2 Na at 2.83 Å"}, "shortest_distances_of_other_pairs_Å": {"Na–Na": 3.52, "Mn–V": 3.52, "V–V": 3.52, "Na–Mn": 3.89, "Na–V": 3.89}, "lowest_mixture_of_other_formulas": [{"formula": "NaV2S4", "space_group": "C2/m", "share_of_atoms": 0.467, "formation_energy_eV_per_atom": -1.227, "structure_is_from": "Alexandria"}, {"formula": "NaMnS2", "space_group": "Pmn2_1", "share_of_atoms": 0.267, "formation_energy_eV_per_atom": -1.146, "structure_is_by_analogy": true}, {"formula": "NaVS2", "space_group": "R-3m", "share_of_atoms": 0.267, "formation_energy_eV_per_atom": -1.327, "structure_is_from": "the Materials Project"}], "energy_above_that_mixture_meV_per_atom": -1}, "structure": {"cell": {"a": 7.036, "c": 19.909}, "sites": [["Na", "9d", 0.5, 0, 0.5], ["Mn", "3a", 0, 0, 0], ["V", "9e", 0.5, 0, 0], ["S", "6c", 0, 0, 0.2653], ["S", "18h", 0.1635, 0.8365, 0.0668]], "relaxed_in": "r²SCAN", "before_relaxation": {"source": "a calculated one from the Alexandria database", "space_group": "R-3m", "cell": {"a": 7.054, "c": 19.992}, "sites": [["Na", "9d", 0.5, 0, 0.5], ["Mn", "3a", 0, 0, 0], ["V", "9e", 0.5, 0, 0], ["S", "6c", 0, 0, 0.2652], ["S", "18h", 0.1653, 0.8347, 0.0658]]}}, "notes_on_the_results": {"notes": ["Through its 6 S, Na shares edges with 4 Na, 2 Mn and 4 V, and corners with 6 V. Through its 6 S, Mn shares edges with 6 Na and 6 V. Through its 6 S, V shares edges with 4 Na, 2 Mn and 4 V, and corners with 6 Na.", "The formation energy is relative to bcc Na, antiferromagnetic δ-Mn (lower in r²SCAN than its usual form), bcc V and orthorhombic S₈.", "The band gap is indirect, from the zone-boundary point k = (0, 0.5, 1) to Γ. Both edges of the gap belong to the majority spin. The least direct gap within one spin lies at the zone-boundary point k = (0, 0.5, 1). Here k is in the reciprocal axes of the conventional cell.", "Calculated moments can open a gap as narrow as this crystal's in one that is really a metal, as r²SCAN's do in TaSe₂, though a real gap may also be wider."]}, "run_times": {"relaxation_and_ground_state": ["The learned potential PET-OMat, first guess at the structure, which DFT may not use (15 atoms): 13 s on 4 vCPUs (AMD EPYC).", "r²SCAN single point, 8 runs (spin-polarised): from 16 s to 37 s (both of those: 15 atoms, 50 k-points, light settings) on 4 vCPUs (Intel Xeon), summing to 3.4 min.", "r²SCAN single point, 8 runs (spin-polarised): from 9 s to 49 s (both of those: 30 atoms, 32 k-points, light settings) on 16 vCPUs, summing to 3.1 min.", "r²SCAN relaxation (15 atoms, 108 k-points, spin-polarised, 6 steps): 11 s on 16 vCPUs (AMD EPYC).", "r²SCAN single point with band energies, 2 runs (15 atoms, 162 k-points, spin-polarised): 14 s (bands at 19 k-points) and 26 s (bands at 61 k-points) on 16 vCPUs (Intel Xeon).", "Together these used 77 vCPU-minutes."]}}